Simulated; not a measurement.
{"formula": "IrCuCdH6", "space_group": "C2", "property": "orbital make-up of the electronic states", "method": {"name": "r²SCAN, with Löwdin's projections of the states", "program": "our DFT code", "known_error": "In our tests on 61 crystals, our DFT code and VASP agreed within 0.05 eV on a centre and 1 point on a share nine times in ten, but another choice of orbitals often changes a share by 10 to 60% of itself, and typically moves a centre by 0.1 eV, or by 0.3 for an early metal's d and 0.7 for a metal's p."}, "notes": ["Our DFT code projects the states on free atoms' orbitals, made orthogonal by Löwdin's method, and our own script averages over energy, so counts and shares are approximate.", "A shell's centre is the mean energy of the middle 80% of its filled states, over all its element's atoms, and its marks are the means around their 10% and 90% points. Its count includes its share of the bonds, so a formally empty shell has one too.", "In our tests against measurement (in arXiv:1505.05245 and arXiv:2007.11150), r²SCAN put the d states of Zn and Cd 1.6 to 3.2 eV too high.", "Energies are from the valence-band top, and states are counted down to −12 eV, or −17 for Cd 4d. A shell may have gaps between its marks, so its centre is a mean and needn't be a level. Weight in a distant band can pull a mark far out, and the centre too.", "The shares of the highest filled and the lowest empty state are means over any states that are degenerate with them. Those within 0.3 eV can differ, since a flatter band nearby can outweigh that state.", "The rest of the states lies in shells that aren't named, such as most elements' outer s, or in no orbital, as between the atoms. Most metals' empty p shells aren't projected on, so their neighbours' counts and shares take in part of that weight.", "These states are calculated without spin–orbit coupling, which would split Ir 5d."], "values": {"filled_shells": {"Ir 5d": {"electrons_per_atom": 8.1, "centre_eV": -3.56, "lower_mark_eV": -6.5, "upper_mark_eV": -1.4}, "Cu 3d": {"electrons_per_atom": 9.8, "centre_eV": -1.93, "lower_mark_eV": -3.9, "upper_mark_eV": -0.9}, "Cd 4d": {"electrons_per_atom": 10.0, "centre_eV": -8.8, "lower_mark_eV": -9.2, "upper_mark_eV": -8.0}, "H 1s": {"electrons_per_atom": 1.2, "centre_eV": -5.04, "lower_mark_eV": -8.4, "upper_mark_eV": -1.7}}, "shares_within_0.3_eV_of_the_valence_band_top_percent": {"Cu 3d": 46, "H 1s": 41, "Ir 5d": 5, "the rest": 7}, "shares_within_0.3_eV_of_the_conduction_band_bottom_percent": {"Ir 5d": 33, "H 1s": 29, "Cu 3d": 2, "Cd 4d": 1, "the rest": 35}, "shares_of_the_highest_filled_state_percent": {"H 1s": 46, "Cu 3d": 44, "Ir 5d": 3, "the rest": 6}, "shares_of_the_lowest_empty_state_percent": {"Ir 5d": 34, "H 1s": 30, "Cu 3d": 3, "Cd 4d": 1, "the rest": 32}}, "structure": {"cell": {"a": 5.089, "b": 7.655, "c": 5.055, "beta": 112.4}, "sites": [["Ir", "2a", 0, 0, 0], ["Cu", "2a", 0, 0.3486, 0], ["Cd", "2b", 0, 0.8845, 0.5], ["H", "4c", 0.1461, 0.1579, 0.2451], ["H", "4c", 0.1954, 0.8375, 0.1976], ["H", "4c", 0.2035, 0.5387, 0.0583]], "relaxed_in": "r²SCAN", "starting_structure": "a calculated one from the Alexandria database"}, "ground_state": {"method": "r²SCAN", "program": "our DFT code", "energy_above_hull_meV_per_atom": 35, "magnetic_order": "none"}, "notes_on_the_results": {"notes": ["The remaining notes are on the crystal's structure and ground state.", "At its size, the gap in r²SCAN is typically 20 to 40% too narrow, by our tests, and can be under half the real one."]}, "run_times": {"this_property": ["Our DFT code, r²SCAN single point with density of states (9 atoms, 6×6×6 k-mesh, 2,352-point k-mesh for the density of states): 22 s on 16 vCPUs (Intel Xeon)."]}}